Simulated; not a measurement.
{"formula": "La2Au2Ga3", "space_group": "C2/m", "property": "relaxed structure and formation energy", "method": {"name": "r²SCAN", "program": "our DFT code", "known_error": "On alloys and other crystals with few anions or none in our tests, it missed measured formation enthalpies by 0.05 eV per atom and volumes by 1.5% on average. Its competing phases and elements may have used any of our builds. Put on one zero, their energies agreed within 0.13 meV per atom in nine of ten, but about one magnetic run in fifty ended in another state."}, "notes": ["A learned potential took the relaxation's first steps, and DFT finished it. No distortion of lower symmetry was looked for, except any that an order of spins or orbitals brings, so the crystal may be unstable against one.", "The values with spin–orbit coupling rest on a further run, with no atom moved. All the others leave it out. In our tests on six compounds, our DFT code and VASP differed by 0.01 eV per atom on average in the coupling's effect on the formation energy.", "The hull is built from a list of measured and predicted phases of these elements, in the same method. Most of those were relaxed by a learned potential and then loosely by DFT, which in a few left the potential's cell as it was.", "In our tests the cohesive energies of 22 transition metals missed by 0.4 eV per atom on average, and a compound carries its elements' errors in proportion.", "The states at the Fermi level are averaged over about 0.1 eV.", "A label such as Ga1 counts that element's sites, in the structure's order.", "The formation energy is relative to double hcp La, fcc Au and α-Ga.", "Our list of phases has no other structure of this formula, so none was compared."], "values": {"formation_energy_eV_per_atom": -0.727, "energy_above_hull_meV_per_atom": 116, "cohesive_energy_eV_per_atom": 4.04, "band_gap_eV": 0.0, "states_at_fermi_level_per_eV_per_atom": 0.58, "unenhanced_sommerfeld_coefficient_mJ_per_K2_per_mol_of_atoms": 1.36, "density_g_per_cm3": 9.43, "volume_Å3_per_atom": 22.16, "magnetic_order": "none", "formation_energy_with_spin_orbit_eV_per_atom": -0.742, "band_gap_with_spin_orbit_eV": 0.0, "states_at_fermi_level_with_spin_orbit_per_eV_per_atom": 0.56, "dimensions_of_bonding": 3, "is_polar": false, "nearest_neighbours_Å": {"Ga–Ga": 2.58, "Au–Ga": 2.69, "La–Au": 3.17}, "neighbours": {"La": "5 Au at 3.17 to 3.43 Å, 8 Ga at 3.23 to 3.51 Å and 3 La (2 at 3.79 and 1 at 4.00 Å)", "Au": "5 Ga (2 at 2.69, 1 at 2.82 and 2 at 3.02 Å) and 5 La at 3.17 to 3.43 Å", "Ga1": "2 Ga at 2.62 Å (180° apart), 4 Au at 3.02 Å and 6 La (4 at 3.45 and 2 at 3.51 Å)", "Ga2": "2 Ga at 2.58 and 2.62 Å, 3 Au (2 at 2.69 and 1 at 2.82 Å) and 5 La (2 at 3.23, 2 at 3.39 and 1 at 3.42 Å)"}, "shortest_distances_of_other_pairs_Å": {"Au–Au": 3.87}, "lowest_mixture_of_other_formulas": [{"formula": "LaAuGa", "space_group": "Imm2", "share_of_atoms": 0.536, "formation_energy_eV_per_atom": -0.905, "structure_is_from": "Alexandria"}, {"formula": "La2Au3Ga5", "space_group": "Ibam", "share_of_atoms": 0.357, "formation_energy_eV_per_atom": -0.757, "structure_is_from": "Alexandria"}, {"formula": "LaGa2", "space_group": "P6/mmm", "share_of_atoms": 0.107, "formation_energy_eV_per_atom": -0.819, "structure_is_from": "the Materials Project"}], "energy_above_that_mixture_meV_per_atom": 116}, "structure": {"cell": {"a": 10.737, "b": 4.602, "c": 6.69, "beta": 110.16}, "sites": [["La", "4i", 0.3478, 0, 0.2238], ["Au", "4i", 0.3456, 0, 0.7355], ["Ga", "2a", 0, 0, 0], ["Ga", "4i", 0.0917, 0, 0.4166]], "relaxed_in": "r²SCAN", "before_relaxation": {"source": "a calculated one from the Alexandria database", "space_group": "C2/m", "cell": {"a": 10.731, "b": 4.633, "c": 6.751, "beta": 109.7}, "sites": [["La", "4i", 0.3485, 0, 0.2241], ["Au", "4i", 0.3455, 0, 0.7379], ["Ga", "2a", 0, 0, 0], ["Ga", "4i", 0.0937, 0, 0.4199]]}}, "notes_on_the_results": {"notes": ["No lower state came from starting with parallel or opposed spins."]}, "run_times": {"relaxation_and_ground_state": ["The learned potential PET-MAD, first guess at the structure, which DFT may not use (7 atoms): 12 s on 4 vCPUs (AMD EPYC).", "Our DFT code, r²SCAN single point, 7 runs (7 atoms): from 15 s (240 k-points, light settings) to 39 s (240 k-points, spin-polarised, light settings) on 4 vCPUs (Intel Xeon), summing to 3.0 min.", "Our DFT code, r²SCAN single point, 5 runs: from 7 s (7 atoms, 576 k-points) to 17 s (14 atoms, 120 k-points, spin-polarised, light settings) on 16 vCPUs (AMD EPYC), summing to 56 s.", "Our DFT code, r²SCAN relaxation, 2 runs (7 atoms): 10 s (240 k-points, 6 steps) and 13 s (576 k-points, 5 steps) on 16 vCPUs (AMD EPYC).", "Our DFT code, r²SCAN single point with band energies (7 atoms, 288 k-points, bands at 424 k-points): 9 s on 16 vCPUs (AMD EPYC).", "Our DFT code, r²SCAN single point with density of states (7 atoms, 135 k-points, 1,080-point k-mesh for the density of states): 33 s on 16 vCPUs (Intel Xeon).", "Our DFT code, r²SCAN+SOC single point with density of states (7 atoms, 135 k-points, 1,080-point k-mesh for the density of states): 42 s on 16 vCPUs (Intel Xeon).", "Together these used 56 vCPU-minutes."]}}